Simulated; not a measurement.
{"material": "amorphous Sm₀.₉Zr₀.₁O₁.₅₅ on 4H-SiC", "family": "amorphous insulators on GaN and silicon carbide", "design": {"channel": "4H-SiC", "host": "Sm", "guest": "Zr", "share": 0.1, "nitrogen": 0}, "what": "one periodic stack of partly crystallised Sm₀.₉Zr₀.₁O₁.₅₅ and 4H-SiC(0001), with two interfaces", "formula": "Sm32Zr3C120H24O66Si120", "method": "Quenched from the melt with the learned potential PET-MAD, and partly relaxed in r²SCAN (our DFT code) with the channel's inner planes held. The barriers use this stack's line-up, HSE06 edges for the channel, and dielectric-dependent PBE0 edges for the vibrating glass. The channel is two mirrored halves, whose backs are capped with hydrogen and face each other across a gap.", "check_against_measurements": {"summary": "Barriers for holes were compared with 18 photoemission values from three groups, mostly of simple oxides on GaN. A change of insulator within one group's values was 0.63 eV off, against 1.03 eV for predicting no change, but among the metal oxides alone it was hardly better than predicting no change. Barriers for electrons failed the same check (1.6 eV off, no better than no change), and oxynitrides, the interface's own dipole and the other properties are unchecked.", "properties": {"barrier for holes": {"bar": "missed, with an error in a change of 0.63 eV, where 0.5 was allowed and predicting no change gives 1.03", "least_change_taken_as_resolved": "0.65 eV"}}, "failed": {"barrier for electrons": "an error in a change of 1.63 eV, against a bar of 0.50 and 1.60 for predicting no change"}}, "known_limit": "Against 12 measured cases on GaN and SiC, ten of this method's conduction edges were within about 0.8 eV, as often high as low. MgO's was about 3 eV too low, and that of an oxide of Al and Ti 1.5 eV too high. So a change in the barrier for electrons between insulators was no better than predicting none. Where our DFT code holds a lanthanide's 4f shell in the core, it uses pslibrary's PAW files with an added f projector. That projector was set by agreement with VASP, so a repeat in VASP isn't wholly independent.", "caveats": ["The learned potential treated Sm as Y. DFT has Sm with its 4f shell in the core, so the edges leave out any 4f levels.", "By our own rule, a cell is partly crystallised if its cations' strongest Bragg peak is over half a perfect crystal's. Glassy ones have 0.15 to 0.4 of it, and some lie between.", "The hybrid's gaps of these glasses can miss those of real films by about 2 eV either way. Silica's is 9.9 eV against a measured 8.9 (Afanas'ev and Stesmans, 2000), and MgO's barriers on GaN are 2.3 eV for holes and 0.1 for electrons, against a measured 1.2 and 2.8 (Supardan and colleagues, 2019)."], "caution": "Some of these results are doubtful; see the notes after them.", "quench_ps": 13.8, "partly_crystallised": true, "strongest_bragg_peak_of_the_cations": 0.532, "barriers_ev": {"electrons": -0.282, "holes": 2.418}, "r2scan_gap_at_one_k_point_ev": 1.241, "largest_force_left_ev_angstrom": 0.246, "structure_from_learned_potential": {"lattice_angstrom": [[9.228, 5.328, 0.0], [-9.228, 5.328, 0.0], [0.0, 0.0, 44.996]], "sites_fractional": [["Si", 0.9955, 0.5034, 0.6099], ["Si", 0.1687, 0.8352, 0.6054], ["Si", 0.0016, 0.0017, 0.6096], ["Si", 0.1659, 0.3364, 0.6108], ["Si", 0.3323, 0.665, 0.6094], ["Si", 0.3345, 0.1703, 0.6111], ["Si", 0.5106, 0.5038, 0.6086], ["Si", 0.6649, 0.8343, 0.6106], ["Si", 0.5006, 0.9975, 0.6092], ["Si", 0.664, 0.3279, 0.6085], ["Si", 0.8373, 0.6725, 0.6085], ["Si", 0.8363, 0.1691, 0.6101], ["C", 0.1654, 0.6659, 0.5948], ["C", 0.3359, 0.0041, 0.5953], ["C", 0.1675, 0.1695, 0.5962], ["C", 0.3365, 0.4994, 0.5959], ["C", 0.4991, 0.8318, 0.5948], ["C", 0.4999, 0.332, 0.5946], ["C", 0.6712, 0.6727, 0.5947], ["C", 0.834, 0.0008, 0.5958], ["C", 0.668, 0.164, 0.5949], ["C", 0.8299, 0.5007, 0.5949], ["C", 0.0027, 0.8372, 0.594], ["C", 0.0007, 0.3375, 0.5957], ["Si", 0.1663, 0.6662, 0.5529], ["Si", 0.3339, 0.0011, 0.5531], ["Si", 0.167, 0.1676, 0.5539], ["Si", 0.3338, 0.4995, 0.5537], ["Si", 0.5001, 0.8329, 0.5534], ["Si", 0.4995, 0.3328, 0.5532], ["Si", 0.6673, 0.668, 0.5532], ["Si", 0.8332, 0.0002, 0.5538], ["Si", 0.6671, 0.1659, 0.5533], ["Si", 0.8323, 0.4996, 0.5533], ["Si", 0.0003, 0.834, 0.5525], ["Si", 0.0002, 0.3341, 0.5537], ["C", 0.1667, 0.5, 0.5392], ["C", 0.3333, 0.8333, 0.5392], ["C", 0.1667, 1.0, 0.5392], ["C", 0.3333, 0.3333, 0.5392], ["C", 0.5, 0.6667, 0.5392], ["C", 0.5, 0.1667, 0.5392], ["C", 0.6667, 0.5, 0.5392], ["C", 0.8333, 0.8333, 0.5392], ["C", 0.6667, 1.0, 0.5392], ["C", 0.8333, 0.3333, 0.5392], ["C", 0.0, 0.6667, 0.5392], ["C", 0.0, 0.1667, 0.5392], ["Si", 0.1667, 0.5, 0.4971], ["Si", 0.3333, 0.8333, 0.4971], ["Si", 0.1667, 1.0, 0.4971], ["Si", 0.3333, 0.3333, 0.4971], ["Si", 0.5, 0.6667, 0.4971], ["Si", 0.5, 0.1667, 0.4971], ["Si", 0.6667, 0.5, 0.4971], ["Si", 0.8333, 0.8333, 0.4971], ["Si", 0.6667, 1.0, 0.4971], ["Si", 0.8333, 0.3333, 0.4971], ["Si", 0.0, 0.6667, 0.4971], ["Si", 0.0, 0.1667, 0.4971], ["C", 0.1667, 0.6667, 0.4831], ["C", 0.3333, 0.0, 0.4831], ["C", 0.1667, 0.1667, 0.4831], ["C", 0.3333, 0.5, 0.4831], ["C", 0.5, 0.8333, 0.4831], ["C", 0.5, 0.3333, 0.4831], ["C", 0.6667, 0.6667, 0.4831], ["C", 0.8333, 0.0, 0.4831], ["C", 0.6667, 0.1667, 0.4831], ["C", 0.8333, 0.5, 0.4831], ["C", 0.0, 0.8333, 0.4831], ["C", 0.0, 0.3333, 0.4831], ["Si", 0.1667, 0.6667, 0.4412], ["Si", 0.3333, 0.0, 0.4412], ["Si", 0.1667, 0.1667, 0.4412], ["Si", 0.3333, 0.5, 0.4412], ["Si", 0.5, 0.8333, 0.4412], ["Si", 0.5, 0.3333, 0.4412], ["Si", 0.6667, 0.6667, 0.4412], ["Si", 0.8333, 0.0, 0.4412], ["Si", 0.6667, 0.1667, 0.4412], ["Si", 0.8333, 0.5, 0.4412], ["Si", 0.0, 0.8333, 0.4412], ["Si", 0.0, 0.3333, 0.4412], ["C", 1.0, 0.5, 0.4273], ["C", 0.1667, 0.8333, 0.4273], ["C", 0.0, 0.0, 0.4273], ["C", 0.1667, 0.3333, 0.4273], ["C", 0.3333, 0.6667, 0.4273], ["C", 0.3333, 0.1667, 0.4273], ["C", 0.5, 0.5, 0.4273], ["C", 0.6667, 0.8333, 0.4273], ["C", 0.5, 1.0, 0.4273], ["C", 0.6667, 0.3333, 0.4273], ["C", 0.8333, 0.6667, 0.4273], ["C", 0.8333, 0.1667, 0.4273], ["Si", 1.0, 0.5, 0.3852], ["Si", 0.1667, 0.8333, 0.3852], ["Si", 0.0, 0.0, 0.3852], ["Si", 0.1667, 0.3333, 0.3852], ["Si", 0.3333, 0.6667, 0.3852], ["Si", 0.3333, 0.1667, 0.3852], ["Si", 0.5, 0.5, 0.3852], ["Si", 0.6667, 0.8333, 0.3852], ["Si", 0.5, 1.0, 0.3852], ["Si", 0.6667, 0.3333, 0.3852], ["Si", 0.8333, 0.6667, 0.3852], ["Si", 0.8333, 0.1667, 0.3852], ["C", 0.1667, 0.6667, 0.3712], ["C", 0.3333, 0.0, 0.3712], ["C", 0.1667, 0.1667, 0.3712], ["C", 0.3333, 0.5, 0.3712], ["C", 0.5, 0.8333, 0.3712], ["C", 0.5, 0.3333, 0.3712], ["C", 0.6667, 0.6667, 0.3712], ["C", 0.8333, 0.0, 0.3712], ["C", 0.6667, 0.1667, 0.3712], ["C", 0.8333, 0.5, 0.3712], ["C", 0.0, 0.8333, 0.3712], ["C", 0.0, 0.3333, 0.3712], ["H", 0.1667, 0.6667, 0.3474], ["H", 0.3333, 0.0, 0.3474], ["H", 0.1667, 0.1667, 0.3474], ["H", 0.3333, 0.5, 0.3474], ["H", 0.5, 0.8333, 0.3474], ["H", 0.5, 0.3333, 0.3474], ["H", 0.6667, 0.6667, 0.3474], ["H", 0.8333, 0.0, 0.3474], ["H", 0.6667, 0.1667, 0.3474], ["H", 0.8333, 0.5, 0.3474], ["H", 0.0, 0.8333, 0.3474], ["H", 0.0, 0.3333, 0.3474], ["Si", 0.9998, 0.5, 0.0013], ["Si", 0.1685, 0.8441, 0.9998], ["Si", 0.9919, 0.9986, 0.9994], ["Si", 0.1659, 0.3349, 0.9995], ["Si", 0.328, 0.672, 0.9999], ["Si", 0.3336, 0.1698, 0.0009], ["Si", 0.4992, 0.5032, 0.9985], ["Si", 0.6623, 0.8309, 0.9988], ["Si", 0.5016, 0.0025, 0.9982], ["Si", 0.6655, 0.3354, 0.9994], ["Si", 0.8374, 0.6698, 0.9994], ["Si", 0.8314, 0.1646, 0.0002], ["C", 0.1628, 0.6713, 0.0142], ["C", 0.3368, 0.0048, 0.014], ["C", 0.1635, 0.1664, 0.0132], ["C", 0.3326, 0.5032, 0.013], ["C", 0.4983, 0.8351, 0.0133], ["C", 0.5003, 0.3375, 0.0135], ["C", 0.667, 0.6665, 0.013], ["C", 0.8282, 0.9981, 0.0142], ["C", 0.6667, 0.1694, 0.0134], ["C", 0.8322, 0.5004, 0.0137], ["C", 0.9993, 0.8373, 0.0139], ["C", 0.9993, 0.3328, 0.014], ["Si", 0.1661, 0.6677, 0.056], ["Si", 0.3342, 0.0005, 0.0558], ["Si", 0.1656, 0.1663, 0.0556], ["Si", 0.3335, 0.5006, 0.0554], ["Si", 0.4997, 0.8339, 0.0554], ["Si", 0.5004, 0.3344, 0.0558], ["Si", 0.6667, 0.6667, 0.0554], ["Si", 0.8322, 0.9993, 0.0559], ["Si", 0.6663, 0.167, 0.0556], ["Si", 0.8328, 0.5, 0.0559], ["Si", 0.9998, 0.834, 0.0558], ["Si", 0.9999, 0.333, 0.056], ["C", 0.1667, 0.5, 0.0698], ["C", 0.3333, 0.8333, 0.0698], ["C", 0.1667, 1.0, 0.0698], ["C", 0.3333, 0.3333, 0.0698], ["C", 0.5, 0.6667, 0.0698], ["C", 0.5, 0.1667, 0.0698], ["C", 0.6667, 0.5, 0.0698], ["C", 0.8333, 0.8333, 0.0698], ["C", 0.6667, 1.0, 0.0698], ["C", 0.8333, 0.3333, 0.0698], ["C", 0.0, 0.6667, 0.0698], ["C", 0.0, 0.1667, 0.0698], ["Si", 0.1667, 0.5, 0.1119], ["Si", 0.3333, 0.8333, 0.1119], ["Si", 0.1667, 1.0, 0.1119], ["Si", 0.3333, 0.3333, 0.1119], ["Si", 0.5, 0.6667, 0.1119], ["Si", 0.5, 0.1667, 0.1119], ["Si", 0.6667, 0.5, 0.1119], ["Si", 0.8333, 0.8333, 0.1119], ["Si", 0.6667, 1.0, 0.1119], ["Si", 0.8333, 0.3333, 0.1119], ["Si", 0.0, 0.6667, 0.1119], ["Si", 0.0, 0.1667, 0.1119], ["C", 0.1667, 0.6667, 0.1259], ["C", 0.3333, 0.0, 0.1259], ["C", 0.1667, 0.1667, 0.1259], ["C", 0.3333, 0.5, 0.1259], ["C", 0.5, 0.8333, 0.1259], ["C", 0.5, 0.3333, 0.1259], ["C", 0.6667, 0.6667, 0.1259], ["C", 0.8333, 0.0, 0.1259], ["C", 0.6667, 0.1667, 0.1259], ["C", 0.8333, 0.5, 0.1259], ["C", 0.0, 0.8333, 0.1259], ["C", 0.0, 0.3333, 0.1259], ["Si", 0.1667, 0.6667, 0.1679], ["Si", 0.3333, 0.0, 0.1679], ["Si", 0.1667, 0.1667, 0.1679], ["Si", 0.3333, 0.5, 0.1679], ["Si", 0.5, 0.8333, 0.1679], ["Si", 0.5, 0.3333, 0.1679], ["Si", 0.6667, 0.6667, 0.1679], ["Si", 0.8333, 0.0, 0.1679], ["Si", 0.6667, 0.1667, 0.1679], ["Si", 0.8333, 0.5, 0.1679], ["Si", 0.0, 0.8333, 0.1679], ["Si", 0.0, 0.3333, 0.1679], ["C", 1.0, 0.5, 0.1817], ["C", 0.1667, 0.8333, 0.1817], ["C", 0.0, 0.0, 0.1817], ["C", 0.1667, 0.3333, 0.1817], ["C", 0.3333, 0.6667, 0.1817], ["C", 0.3333, 0.1667, 0.1817], ["C", 0.5, 0.5, 0.1817], ["C", 0.6667, 0.8333, 0.1817], ["C", 0.5, 1.0, 0.1817], ["C", 0.6667, 0.3333, 0.1817], ["C", 0.8333, 0.6667, 0.1817], ["C", 0.8333, 0.1667, 0.1817], ["Si", 1.0, 0.5, 0.2238], ["Si", 0.1667, 0.8333, 0.2238], ["Si", 0.0, 0.0, 0.2238], ["Si", 0.1667, 0.3333, 0.2238], ["Si", 0.3333, 0.6667, 0.2238], ["Si", 0.3333, 0.1667, 0.2238], ["Si", 0.5, 0.5, 0.2238], ["Si", 0.6667, 0.8333, 0.2238], ["Si", 0.5, 1.0, 0.2238], ["Si", 0.6667, 0.3333, 0.2238], ["Si", 0.8333, 0.6667, 0.2238], ["Si", 0.8333, 0.1667, 0.2238], ["C", 0.1667, 0.6667, 0.2378], ["C", 0.3333, 0.0, 0.2378], ["C", 0.1667, 0.1667, 0.2378], ["C", 0.3333, 0.5, 0.2378], ["C", 0.5, 0.8333, 0.2378], ["C", 0.5, 0.3333, 0.2378], ["C", 0.6667, 0.6667, 0.2378], ["C", 0.8333, 0.0, 0.2378], ["C", 0.6667, 0.1667, 0.2378], ["C", 0.8333, 0.5, 0.2378], ["C", 0.0, 0.8333, 0.2378], ["C", 0.0, 0.3333, 0.2378], ["H", 0.1667, 0.6667, 0.2616], ["H", 0.3333, 0.0, 0.2616], ["H", 0.1667, 0.1667, 0.2616], ["H", 0.3333, 0.5, 0.2616], ["H", 0.5, 0.8333, 0.2616], ["H", 0.5, 0.3333, 0.2616], ["H", 0.6667, 0.6667, 0.2616], ["H", 0.8333, 0.0, 0.2616], ["H", 0.6667, 0.1667, 0.2616], ["H", 0.8333, 0.5, 0.2616], ["H", 0.0, 0.8333, 0.2616], ["H", 0.0, 0.3333, 0.2616], ["Zr", 0.0819, 0.1569, 0.7384], ["O", 0.6564, 0.3099, 0.6443], ["O", 0.1942, 0.2341, 0.8413], ["Sm", 0.0144, 0.2344, 0.8736], ["Sm", 0.0616, 0.8485, 0.673], ["Sm", 0.9928, 0.3692, 0.6785], ["Zr", 0.8368, 0.9723, 0.8053], ["O", 0.0009, 0.9907, 0.6457], ["O", 0.8552, 0.547, 0.8163], ["O", 0.2361, 0.0999, 0.7537], ["O", 0.7037, 0.5497, 0.7541], ["O", 0.4333, 0.6095, 0.6994], ["O", 0.2153, 0.6174, 0.9079], ["O", 0.5859, 0.3449, 0.9017], ["O", 0.6916, 0.7689, 0.8201], ["O", 0.8785, 0.5404, 0.9102], ["Sm", 0.453, 0.8057, 0.6789], ["Sm", 0.2173, 0.6358, 0.8611], ["O", 0.999, 0.4914, 0.9645], ["O", 0.3059, 0.6725, 0.9643], ["O", 0.3321, 0.9416, 0.797], ["Sm", 0.3192, 0.5236, 0.935], ["O", 0.8527, 0.6692, 0.9631], ["Sm", 0.2495, 0.1173, 0.8032], ["O", 0.6429, 0.7195, 0.9013], ["Sm", 0.4451, 0.7904, 0.7916], ["Sm", 0.4667, 0.3151, 0.7425], ["O", 0.8401, 0.3266, 0.7662], ["Sm", 0.3635, 0.4069, 0.6744], ["O", 0.9825, 0.5104, 0.6456], ["Sm", 0.8813, 0.3323, 0.8124], ["O", 0.6618, 0.9982, 0.7901], ["O", 0.1202, 0.2821, 0.7756], ["O", 0.3801, 0.7831, 0.7462], ["Sm", 0.8747, 0.7806, 0.7397], ["O", 0.6097, 0.5188, 0.8522], ["Sm", 0.2887, 0.9239, 0.7419], ["O", 0.3534, 0.1104, 0.8465], ["O", 0.2346, 0.3322, 0.9028], ["Sm", 0.7174, 0.1382, 0.737], ["O", 0.438, 0.5867, 0.7813], ["O", 0.509, 0.0144, 0.9621], ["Sm", 0.393, 0.3167, 0.8716], ["O", 0.907, 0.6675, 0.7026], ["Sm", 0.5064, 0.0469, 0.8343], ["Sm", 0.1258, 0.9752, 0.8675], ["Sm", 0.8345, 0.0037, 0.6763], ["O", 0.3225, 0.6594, 0.6447], ["O", 0.6438, 0.988, 0.6998], ["Sm", 0.8368, 0.3296, 0.935], ["O", 0.8581, 0.6896, 0.6442], ["O", 0.3378, 0.179, 0.9643], ["O", 0.104, 0.5161, 0.7164], ["O", 0.5051, 0.1345, 0.7328], ["Sm", 0.4696, 0.1484, 0.9333], ["O", 0.825, 0.1728, 0.9034], ["O", 0.9869, 0.0267, 0.8973], ["O", 0.4778, 0.8274, 0.8476], ["O", 0.8504, 0.1742, 0.6464], ["Sm", 0.6427, 0.541, 0.8009], ["O", 0.284, 0.0896, 0.9041], ["Zr", 0.5715, 0.6953, 0.8597], ["O", 0.0037, 0.4275, 0.856], ["Sm", 0.7815, 0.4587, 0.8653], ["Sm", 0.797, 0.9772, 0.9309], ["O", 0.4928, 0.9907, 0.645], ["O", 0.1743, 0.8642, 0.9638], ["O", 0.3682, 0.5339, 0.8553], ["Sm", 0.3001, 0.5497, 0.7373], ["O", 0.2003, 0.6097, 0.8087], ["O", 0.026, 0.9342, 0.8182], ["O", 0.1194, 0.774, 0.8579], ["Sm", 0.4932, 0.1422, 0.6784], ["Sm", 0.6858, 0.5587, 0.9315], ["O", 0.5421, 0.5094, 0.644], ["O", 0.9925, 0.9592, 0.707], ["O", 0.4377, 0.3366, 0.7939], ["O", 0.8311, 0.16, 0.9637], ["O", 0.9393, 0.1839, 0.7121], ["Sm", 0.0927, 0.6806, 0.9366], ["O", 0.6578, 0.8394, 0.6468], ["O", 0.6598, 0.8243, 0.9629], ["O", 0.0456, 0.752, 0.7593], ["Sm", 0.2645, 0.4276, 0.8095], ["O", 0.9757, 0.9994, 0.9628], ["O", 0.2675, 0.3267, 0.7209], ["Sm", 0.9203, 0.5121, 0.7375], ["O", 0.521, 0.3558, 0.6957], ["O", 0.2847, 0.9159, 0.6925], ["Sm", 0.7347, 0.4976, 0.6734], ["O", 0.6867, 0.2593, 0.8385], ["O", 0.3399, 0.1748, 0.6474], ["Sm", 0.1581, 0.1473, 0.9352], ["O", 0.8994, 0.9796, 0.7632], ["O", 0.1623, 0.3413, 0.6473], ["O", 0.6632, 0.3374, 0.9618], ["O", 0.8956, 0.1414, 0.8308], ["O", 0.4979, 0.5049, 0.9612], ["Sm", 0.0723, 0.7404, 0.8085], ["O", 0.7931, 0.3496, 0.7026], ["O", 0.1704, 0.3354, 0.9628]]}, "structure_after_r2scan": {"lattice_angstrom": [[9.228, 5.328, 0.0], [-9.228, 5.328, 0.0], [0.0, 0.0, 44.996]], "sites_fractional": [["Si", 0.9953, 0.5053, 0.6093], ["Si", 0.1698, 0.8342, 0.5991], ["Si", 0.0039, 0.0029, 0.6091], ["Si", 0.1638, 0.3342, 0.6098], ["Si", 0.3315, 0.6628, 0.6088], ["Si", 0.3347, 0.1699, 0.611], ["Si", 0.5072, 0.5016, 0.6085], ["Si", 0.664, 0.8321, 0.6102], ["Si", 0.5013, 0.9964, 0.6086], ["Si", 0.6647, 0.3288, 0.6078], ["Si", 0.8357, 0.6713, 0.608], ["Si", 0.8348, 0.1694, 0.6096], ["C", 0.1659, 0.6655, 0.594], ["C", 0.336, 0.0033, 0.5952], ["C", 0.1681, 0.1689, 0.5956], ["C", 0.3349, 0.4979, 0.5956], ["C", 0.4983, 0.8302, 0.5948], ["C", 0.4996, 0.3316, 0.5946], ["C", 0.6693, 0.6705, 0.5947], ["C", 0.8343, 0.0004, 0.5962], ["C", 0.667, 0.1638, 0.5946], ["C", 0.8299, 0.5009, 0.5945], ["C", 0.003, 0.8364, 0.5938], ["C", 0.9996, 0.3381, 0.5956], ["Si", 0.1664, 0.6655, 0.5518], ["Si", 0.3345, 0.0017, 0.5522], ["Si", 0.1673, 0.168, 0.5536], ["Si", 0.334, 0.4993, 0.5536], ["Si", 0.5005, 0.8325, 0.5532], ["Si", 0.4993, 0.333, 0.5532], ["Si", 0.6666, 0.667, 0.5531], ["Si", 0.8332, 0.0004, 0.5538], ["Si", 0.6673, 0.1658, 0.5531], ["Si", 0.8318, 0.4993, 0.553], ["Si", 0.9999, 0.8339, 0.5517], ["Si", 0.9994, 0.3339, 0.5536], ["C", 0.1667, 0.5, 0.5392], ["C", 0.3333, 0.8333, 0.5392], ["C", 0.1667, 1.0, 0.5392], ["C", 0.3333, 0.3333, 0.5392], ["C", 0.5, 0.6667, 0.5392], ["C", 0.5, 0.1667, 0.5392], ["C", 0.6667, 0.5, 0.5392], ["C", 0.8333, 0.8333, 0.5392], ["C", 0.6667, 1.0, 0.5392], ["C", 0.8333, 0.3333, 0.5392], ["C", 0.0, 0.6667, 0.5392], ["C", 0.0, 0.1667, 0.5392], ["Si", 0.1667, 0.5, 0.4971], ["Si", 0.3333, 0.8333, 0.4971], ["Si", 0.1667, 1.0, 0.4971], ["Si", 0.3333, 0.3333, 0.4971], ["Si", 0.5, 0.6667, 0.4971], ["Si", 0.5, 0.1667, 0.4971], ["Si", 0.6667, 0.5, 0.4971], ["Si", 0.8333, 0.8333, 0.4971], ["Si", 0.6667, 1.0, 0.4971], ["Si", 0.8333, 0.3333, 0.4971], ["Si", 0.0, 0.6667, 0.4971], ["Si", 0.0, 0.1667, 0.4971], ["C", 0.1667, 0.6667, 0.4831], ["C", 0.3333, 0.0, 0.4831], ["C", 0.1667, 0.1667, 0.4831], ["C", 0.3333, 0.5, 0.4831], ["C", 0.5, 0.8333, 0.4831], ["C", 0.5, 0.3333, 0.4831], ["C", 0.6667, 0.6667, 0.4831], ["C", 0.8333, 0.0, 0.4831], ["C", 0.6667, 0.1667, 0.4831], ["C", 0.8333, 0.5, 0.4831], ["C", 0.0, 0.8333, 0.4831], ["C", 0.0, 0.3333, 0.4831], ["Si", 0.1667, 0.6667, 0.4412], ["Si", 0.3333, 0.0, 0.4412], ["Si", 0.1667, 0.1667, 0.4412], ["Si", 0.3333, 0.5, 0.4412], ["Si", 0.5, 0.8333, 0.4412], ["Si", 0.5, 0.3333, 0.4412], ["Si", 0.6667, 0.6667, 0.4412], ["Si", 0.8333, 0.0, 0.4412], ["Si", 0.6667, 0.1667, 0.4412], ["Si", 0.8333, 0.5, 0.4412], ["Si", 0.0, 0.8333, 0.4412], ["Si", 0.0, 0.3333, 0.4412], ["C", 1.0, 0.5, 0.4273], ["C", 0.1667, 0.8333, 0.4273], ["C", 0.0, 0.0, 0.4273], ["C", 0.1667, 0.3333, 0.4273], ["C", 0.3333, 0.6667, 0.4273], ["C", 0.3333, 0.1667, 0.4273], ["C", 0.5, 0.5, 0.4273], ["C", 0.6667, 0.8333, 0.4273], ["C", 0.5, 1.0, 0.4273], ["C", 0.6667, 0.3333, 0.4273], ["C", 0.8333, 0.6667, 0.4273], ["C", 0.8333, 0.1667, 0.4273], ["Si", 1.0, 0.5, 0.3852], ["Si", 0.1667, 0.8333, 0.3852], ["Si", 0.0, 0.0, 0.3852], ["Si", 0.1667, 0.3333, 0.3852], ["Si", 0.3333, 0.6667, 0.3852], ["Si", 0.3333, 0.1667, 0.3852], ["Si", 0.5, 0.5, 0.3852], ["Si", 0.6667, 0.8333, 0.3852], ["Si", 0.5, 1.0, 0.3852], ["Si", 0.6667, 0.3333, 0.3852], ["Si", 0.8333, 0.6667, 0.3852], ["Si", 0.8333, 0.1667, 0.3852], ["C", 0.1667, 0.6667, 0.3712], ["C", 0.3333, 0.0, 0.3712], ["C", 0.1667, 0.1667, 0.3712], ["C", 0.3333, 0.5, 0.3712], ["C", 0.5, 0.8333, 0.3712], ["C", 0.5, 0.3333, 0.3712], ["C", 0.6667, 0.6667, 0.3712], ["C", 0.8333, 0.0, 0.3712], ["C", 0.6667, 0.1667, 0.3712], ["C", 0.8333, 0.5, 0.3712], ["C", 0.0, 0.8333, 0.3712], ["C", 0.0, 0.3333, 0.3712], ["H", 0.1667, 0.6667, 0.3474], ["H", 0.3333, 0.0, 0.3474], ["H", 0.1667, 0.1667, 0.3474], ["H", 0.3333, 0.5, 0.3474], ["H", 0.5, 0.8333, 0.3474], ["H", 0.5, 0.3333, 0.3474], ["H", 0.6667, 0.6667, 0.3474], ["H", 0.8333, 0.0, 0.3474], ["H", 0.6667, 0.1667, 0.3474], ["H", 0.8333, 0.5, 0.3474], ["H", 0.0, 0.8333, 0.3474], ["H", 0.0, 0.3333, 0.3474], ["Si", 0.0023, 0.5016, 0.002], ["Si", 0.167, 0.8447, 0.0019], ["Si", 0.9882, 0.9946, 0.0013], ["Si", 0.1644, 0.3288, 0.9995], ["Si", 0.3287, 0.6713, 0.9987], ["Si", 0.34, 0.1686, 0.0018], ["Si", 0.5008, 0.5003, 0.0], ["Si", 0.6612, 0.8269, 0.9998], ["Si", 0.5025, 0.9989, 0.9993], ["Si", 0.6681, 0.3349, 0.0001], ["Si", 0.8391, 0.669, 0.0008], ["Si", 0.8309, 0.1646, 0.0008], ["C", 0.1658, 0.6723, 0.0143], ["C", 0.3388, 0.003, 0.015], ["C", 0.1654, 0.1627, 0.0132], ["C", 0.3315, 0.5012, 0.0123], ["C", 0.4974, 0.8313, 0.0136], ["C", 0.5028, 0.3364, 0.0146], ["C", 0.6679, 0.6647, 0.014], ["C", 0.8261, 0.9974, 0.0149], ["C", 0.6664, 0.1679, 0.0139], ["C", 0.8341, 0.4995, 0.0143], ["C", 0.9981, 0.8357, 0.0157], ["C", 0.0003, 0.3319, 0.0141], ["Si", 0.1668, 0.6679, 0.0561], ["Si", 0.3348, 0.0005, 0.0563], ["Si", 0.1662, 0.1658, 0.0557], ["Si", 0.3331, 0.5006, 0.0552], ["Si", 0.4993, 0.8329, 0.0556], ["Si", 0.501, 0.3342, 0.0562], ["Si", 0.6669, 0.6663, 0.0558], ["Si", 0.8315, 0.9992, 0.0562], ["Si", 0.6663, 0.1667, 0.0558], ["Si", 0.8331, 0.4996, 0.0561], ["Si", 0.9993, 0.8335, 0.0566], ["Si", 0.0001, 0.3327, 0.056], ["C", 0.1667, 0.5, 0.0698], ["C", 0.3333, 0.8333, 0.0698], ["C", 0.1667, 1.0, 0.0698], ["C", 0.3333, 0.3333, 0.0698], ["C", 0.5, 0.6667, 0.0698], ["C", 0.5, 0.1667, 0.0698], ["C", 0.6667, 0.5, 0.0698], ["C", 0.8333, 0.8333, 0.0698], ["C", 0.6667, 1.0, 0.0698], ["C", 0.8333, 0.3333, 0.0698], ["C", 0.0, 0.6667, 0.0698], ["C", 0.0, 0.1667, 0.0698], ["Si", 0.1667, 0.5, 0.1119], ["Si", 0.3333, 0.8333, 0.1119], ["Si", 0.1667, 1.0, 0.1119], ["Si", 0.3333, 0.3333, 0.1119], ["Si", 0.5, 0.6667, 0.1119], ["Si", 0.5, 0.1667, 0.1119], ["Si", 0.6667, 0.5, 0.1119], ["Si", 0.8333, 0.8333, 0.1119], ["Si", 0.6667, 1.0, 0.1119], ["Si", 0.8333, 0.3333, 0.1119], ["Si", 0.0, 0.6667, 0.1119], ["Si", 0.0, 0.1667, 0.1119], ["C", 0.1667, 0.6667, 0.1259], ["C", 0.3333, 0.0, 0.1259], ["C", 0.1667, 0.1667, 0.1259], ["C", 0.3333, 0.5, 0.1259], ["C", 0.5, 0.8333, 0.1259], ["C", 0.5, 0.3333, 0.1259], ["C", 0.6667, 0.6667, 0.1259], ["C", 0.8333, 0.0, 0.1259], ["C", 0.6667, 0.1667, 0.1259], ["C", 0.8333, 0.5, 0.1259], ["C", 0.0, 0.8333, 0.1259], ["C", 0.0, 0.3333, 0.1259], ["Si", 0.1667, 0.6667, 0.1679], ["Si", 0.3333, 0.0, 0.1679], ["Si", 0.1667, 0.1667, 0.1679], ["Si", 0.3333, 0.5, 0.1679], ["Si", 0.5, 0.8333, 0.1679], ["Si", 0.5, 0.3333, 0.1679], ["Si", 0.6667, 0.6667, 0.1679], ["Si", 0.8333, 0.0, 0.1679], ["Si", 0.6667, 0.1667, 0.1679], ["Si", 0.8333, 0.5, 0.1679], ["Si", 0.0, 0.8333, 0.1679], ["Si", 0.0, 0.3333, 0.1679], ["C", 1.0, 0.5, 0.1817], ["C", 0.1667, 0.8333, 0.1817], ["C", 0.0, 0.0, 0.1817], ["C", 0.1667, 0.3333, 0.1817], ["C", 0.3333, 0.6667, 0.1817], ["C", 0.3333, 0.1667, 0.1817], ["C", 0.5, 0.5, 0.1817], ["C", 0.6667, 0.8333, 0.1817], ["C", 0.5, 1.0, 0.1817], ["C", 0.6667, 0.3333, 0.1817], ["C", 0.8333, 0.6667, 0.1817], ["C", 0.8333, 0.1667, 0.1817], ["Si", 1.0, 0.5, 0.2238], ["Si", 0.1667, 0.8333, 0.2238], ["Si", 0.0, 0.0, 0.2238], ["Si", 0.1667, 0.3333, 0.2238], ["Si", 0.3333, 0.6667, 0.2238], ["Si", 0.3333, 0.1667, 0.2238], ["Si", 0.5, 0.5, 0.2238], ["Si", 0.6667, 0.8333, 0.2238], ["Si", 0.5, 1.0, 0.2238], ["Si", 0.6667, 0.3333, 0.2238], ["Si", 0.8333, 0.6667, 0.2238], ["Si", 0.8333, 0.1667, 0.2238], ["C", 0.1667, 0.6667, 0.2378], ["C", 0.3333, 0.0, 0.2378], ["C", 0.1667, 0.1667, 0.2378], ["C", 0.3333, 0.5, 0.2378], ["C", 0.5, 0.8333, 0.2378], ["C", 0.5, 0.3333, 0.2378], ["C", 0.6667, 0.6667, 0.2378], ["C", 0.8333, 0.0, 0.2378], ["C", 0.6667, 0.1667, 0.2378], ["C", 0.8333, 0.5, 0.2378], ["C", 0.0, 0.8333, 0.2378], ["C", 0.0, 0.3333, 0.2378], ["H", 0.1667, 0.6667, 0.2616], ["H", 0.3333, 0.0, 0.2616], ["H", 0.1667, 0.1667, 0.2616], ["H", 0.3333, 0.5, 0.2616], ["H", 0.5, 0.8333, 0.2616], ["H", 0.5, 0.3333, 0.2616], ["H", 0.6667, 0.6667, 0.2616], ["H", 0.8333, 0.0, 0.2616], ["H", 0.6667, 0.1667, 0.2616], ["H", 0.8333, 0.5, 0.2616], ["H", 0.0, 0.8333, 0.2616], ["H", 0.0, 0.3333, 0.2616], ["Zr", 0.0739, 0.1378, 0.7396], ["O", 0.6647, 0.3178, 0.6437], ["O", 0.1919, 0.2057, 0.8448], ["Sm", 0.0429, 0.2397, 0.8786], ["Sm", 0.0751, 0.8484, 0.6731], ["Sm", 0.0003, 0.3804, 0.6776], ["Zr", 0.8732, 0.9819, 0.8063], ["O", 0.0111, 0.9925, 0.6451], ["O", 0.8614, 0.5247, 0.8116], ["O", 0.2411, 0.0928, 0.754], ["O", 0.7029, 0.5302, 0.7535], ["O", 0.444, 0.5968, 0.6987], ["O", 0.1551, 0.5185, 0.9053], ["O", 0.6043, 0.3473, 0.9016], ["O", 0.6899, 0.777, 0.8171], ["O", 0.8967, 0.5634, 0.9116], ["Sm", 0.4513, 0.7974, 0.6782], ["Sm", 0.2319, 0.6289, 0.8619], ["O", 0.0131, 0.5035, 0.9656], ["O", 0.3092, 0.6719, 0.9621], ["O", 0.3389, 0.93, 0.7984], ["Sm", 0.3209, 0.4976, 0.9355], ["O", 0.8604, 0.6726, 0.9649], ["Sm", 0.2491, 0.0963, 0.8049], ["O", 0.6368, 0.7236, 0.9027], ["Sm", 0.4751, 0.7839, 0.7943], ["Sm", 0.4678, 0.3096, 0.7447], ["O", 0.8665, 0.3027, 0.765], ["Sm", 0.3469, 0.374, 0.6746], ["O", 0.9913, 0.5284, 0.6448], ["Sm", 0.8614, 0.2881, 0.8132], ["O", 0.6744, 0.0307, 0.7966], ["O", 0.0766, 0.1871, 0.7859], ["O", 0.4408, 0.808, 0.7464], ["Sm", 0.8702, 0.7709, 0.741], ["O", 0.653, 0.5496, 0.854], ["Sm", 0.3018, 0.9161, 0.7426], ["O", 0.352, 0.0836, 0.8511], ["O", 0.2704, 0.2978, 0.9044], ["Sm", 0.712, 0.0895, 0.7439], ["O", 0.4414, 0.5613, 0.7806], ["O", 0.5108, 0.0015, 0.9632], ["Sm", 0.4278, 0.3206, 0.8669], ["O", 0.9088, 0.6718, 0.7021], ["Sm", 0.5227, 0.0408, 0.8368], ["Sm", 0.1202, 0.9513, 0.8702], ["Sm", 0.8417, 0.0055, 0.6752], ["O", 0.309, 0.6498, 0.644], ["O", 0.6464, 0.0003, 0.6976], ["Sm", 0.8536, 0.3441, 0.9345], ["O", 0.8591, 0.6968, 0.6435], ["O", 0.3609, 0.1807, 0.9654], ["O", 0.1142, 0.5316, 0.717], ["O", 0.5198, 0.1322, 0.7375], ["Sm", 0.483, 0.1382, 0.9321], ["O", 0.8293, 0.1762, 0.9026], ["O", 0.9886, 0.0127, 0.8997], ["O", 0.4781, 0.8158, 0.8525], ["O", 0.8436, 0.1757, 0.6461], ["Sm", 0.6463, 0.5401, 0.8018], ["O", 0.2564, 0.9855, 0.9104], ["Zr", 0.5887, 0.7033, 0.8605], ["O", 0.0623, 0.4089, 0.8434], ["Sm", 0.8196, 0.489, 0.8651], ["Sm", 0.7891, 0.9738, 0.932], ["O", 0.4926, 0.9863, 0.6442], ["O", 0.1671, 0.8755, 0.9666], ["O", 0.3914, 0.5274, 0.8543], ["Sm", 0.3162, 0.5589, 0.7374], ["O", 0.2354, 0.6207, 0.8065], ["O", 0.0144, 0.9064, 0.8163], ["O", 0.0798, 0.7219, 0.8586], ["Sm", 0.544, 0.148, 0.681], ["Sm", 0.692, 0.5642, 0.9327], ["O", 0.5299, 0.504, 0.6443], ["O", 0.0123, 0.9641, 0.709], ["O", 0.4388, 0.3278, 0.8044], ["O", 0.8296, 0.1618, 0.9643], ["O", 0.9491, 0.1825, 0.7125], ["Sm", 0.1185, 0.7006, 0.9362], ["O", 0.656, 0.8336, 0.6466], ["O", 0.6522, 0.8095, 0.964], ["O", 0.0509, 0.7471, 0.7584], ["Sm", 0.2461, 0.403, 0.8115], ["O", 0.9612, 0.988, 0.9652], ["O", 0.2586, 0.3222, 0.7263], ["Sm", 0.9088, 0.493, 0.7392], ["O", 0.5138, 0.3384, 0.6975], ["O", 0.2984, 0.9034, 0.6928], ["Sm", 0.7253, 0.5066, 0.6734], ["O", 0.6859, 0.2682, 0.8432], ["O", 0.3389, 0.1697, 0.6472], ["Sm", 0.1591, 0.1012, 0.9391], ["O", 0.8542, 0.9638, 0.7596], ["O", 0.1532, 0.3306, 0.6462], ["O", 0.6705, 0.3385, 0.9628], ["O", 0.8805, 0.1039, 0.839], ["O", 0.5015, 0.4965, 0.9633], ["Sm", 0.0836, 0.7185, 0.8067], ["O", 0.7915, 0.3526, 0.7], ["O", 0.1652, 0.3164, 0.9629]]}, "definitions": "The barrier for holes is the channel's valence edge less the insulator's, and that for electrons is the insulator's conduction edge less the channel's. By our own rule, the glass's valence edge passes over one filled level for every 20 anions, which in oxides usually puts it 0.2 to 0.7 eV under the highest, and with nitrogen can put it further. Its conduction edge passes over up to as many empty levels that are spread over fewer than ten atoms.", "notes_on_the_results": {"caveats": ["Half or more of this design's stacks partly crystallised, so its mean barriers aren't those of a wholly amorphous insulator."]}, "run_times": ["r²SCAN and HSE06 on the channel's crystal in our DFT code (8 atoms): 8 s on 16 vCPUs (Intel Xeon).", "melt, quench and vibrations of the glass with PET-MAD, 6 runs (97 atoms): 1,424 to 1,512 s each on 4 vCPUs (AMD EPYC).", "r²SCAN relaxation of the glass in our DFT code, 6 runs (97 atoms): 124 to 376 s each on 16 vCPUs (AMD EPYC, Intel Xeon).", "levels of the glass in our DFT code, once with HSE06 and twice with dielectric-dependent PBE0, 6 runs (97 atoms): 243 to 1,049 s each on 16 vCPUs (AMD EPYC, Intel Xeon).", "melt and quench of the insulator on the channel with PET-MAD, 10 runs (269 atoms): 1,135 to 3,112 s each on 16 vCPUs (AMD EPYC).", "r²SCAN relaxation of the stack in our DFT code, 10 runs (365 atoms): 235 to 446 s each on 16 vCPUs (AMD EPYC)."]}